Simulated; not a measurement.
{"formula": "K2BeO2", "space_group": "P2_1/c", "property": "spin–orbit splittings at the band edges", "method": {"name": "r²SCAN with spin–orbit coupling", "program": "dft", "known_error": "In our tests on 11 semiconductors with no atom heavier than tellurium, r²SCAN's split-off energies were typically 5% under the measured ones (in Carrier and Wei, arXiv:cond-mat/0403409), while its gaps are usually too narrow, and its spin splittings have had only one test against measurement (Sakano et al., arXiv:1205.3005)."}, "notes": ["The bands, and so the gap, were made self-consistent with spin–orbit coupling, with no atom moved.", "The crystal has an inversion, which with time reversal keeps every level twofold, so no band's spins are split.", "Coordinates of k are in the reciprocal axes of the conventional cell.", "The remaining notes are on the crystal's structure and ground state.", "The gap in r²SCAN is typically 20 to 30% too narrow, by our tests."], "caution": "The crystal's structure or ground state is in some doubt; see the notes after the results.", "structure": {"cell": {"a": 7.078, "b": 5.706, "c": 10.61, "beta": 132.14}, "sites": [["K", "4e", 0.1607, 0.0624, 0.2573], ["K", "4e", 0.2504, 0.6603, 0.1107], ["Be", "4e", 0.3998, 0.084, 0.0243], ["O", "4e", 0.2499, 0.2029, 0.058], ["O", "4e", 0.3265, 0.6392, 0.4088]], "relaxed_in": "r²SCAN", "starting_structure": "a calculated one from the Materials Project"}, "values": {"r²SCAN_gap_without_the_coupling_eV": 3.72, "r²SCAN_gap_with_the_coupling_eV": 3.72, "valence_top_at": "near k = (0.45, 0.18, −0.2)", "conduction_bottom_at": "Γ", "valence_spin_splitting_meV": 0, "valence_spin_splitting_coefficient_α_eV_Å": 0, "conduction_spin_splitting_meV": 0, "conduction_spin_splitting_coefficient_α_eV_Å": 0}, "ground_state": {"method": "r²SCAN", "program": "dft", "energy_above_hull_meV_per_atom": 1, "magnetic_order": "none"}, "notes_on_the_results": {"notes": ["Without the coupling, neither edge is a threefold level that lies clear of the other bands, so no split-off energy is given.", "The remaining notes are on the crystal's structure and ground state.", "Learned potentials relaxed some other structures of this formula and put them higher, and DFT didn't calculate them, so one may still be lower."]}, "run_times": {"this_property": ["r²SCAN+SOC single point with band energies (20 atoms, 36 k-points, with a search for the band edges over many further k-points): 16 s on 16 vCPUs (AMD EPYC)."]}}